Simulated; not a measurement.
{"formula": "RuGa3", "space_group": "P4_2/mnm", "property": "self-trapping of a carrier as a small polaron", "of": {"carrier": "electron"}, "method": {"name": "r²SCAN supercell at one k-point, searched from several distortions in PBEsol, with the carrier's self-interaction avoided by taking its energy from an orbital of the distorted, neutral cell and its forces from a run with a twentieth of it", "program": "VASP 6.6.1, with our DFT code for the permittivities", "known_error": "In 34 cases in oxides and halides, of which only three were free holes, it agreed with measurement on whether a carrier traps itself."}, "notes": ["A starting distortion around a single atom was calculated for Ru, and for no other element.", "The remaining notes are on the crystal's structure and ground state.", "In an intermetallic compound, boride, carbide or silicide of a transition metal, the gap in r²SCAN can be too wide as well as too narrow."], "structure": {"cell": {"a": 6.461, "c": 6.727}, "sites": [["Ru", "4f", 0.1598, 0.1598, 0], ["Ga", "4c", 0, 0.5, 0], ["Ga", "8j", 0.3455, 0.3455, 0.2655]], "relaxed_in": "r²SCAN", "starting_structure": "a measured one from the Crystallography Open Database"}, "values": {"trapping_energy_eV": 0.0}, "ground_state": {"method": "r²SCAN", "program": "our DFT code", "energy_above_hull_meV_per_atom": 0, "magnetic_order": "none"}, "notes_on_the_results": {"notes": ["The supercell has 64 atoms, and its images lie 11.3 Å apart. In that cell, at one mean-value k-point, away from Γ, VASP relaxed two starting distortions with PBEsol, in which none bound the electron, and then the likeliest of them with r²SCAN. In r²SCAN, at that k-point, the undistorted cell's lowest empty orbital is 63% on Ru and 37% on Ga, counting only what lies within spheres about the atoms, which would miss much of it if it is s-like.", "No self-trapped electron was found. From the likeliest starting structure it spread too far to count as localised in both functionals, even when the forces that it exerts on the atoms were artificially increased. So the trapping energy is given as 0. A large polaron, wider than the cell, isn't ruled out."]}, "run_times": {"this_property": ["Our DFT code, r²SCAN single point (16 atoms, 36 k-points): 17 s on 4 vCPUs (Intel Xeon).", "Our DFT code, r²SCAN DFPT Γ-point phonons, permittivity and Born charges with their ground state (16 atoms, 5×5×5 k-mesh, further k-points of its own for the field's response): 2.9 min on 16 vCPUs (AMD EPYC)."]}}